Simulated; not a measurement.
{"formula": "Np2Pt2In", "space_group": "P4/mbm", "property": "orbital make-up of the electronic states", "method": {"name": "r²SCAN, with Löwdin's projections of the states", "program": "our DFT code", "known_error": "In our tests on 61 crystals, our DFT code and VASP agreed within 0.05 eV on a centre and 1 point on a share nine times in ten, but another choice of orbitals often changes a share by 10 to 60% of itself, and typically moves a centre by 0.1 eV, or by 0.3 for an early metal's d and 0.7 for a metal's p."}, "notes": ["Our DFT code projects the states on free atoms' orbitals, made orthogonal by Löwdin's method, and our own script averages over energy, so counts and shares are approximate.", "A shell's centre is the mean energy of the middle 80% of its filled states, over all its element's atoms, and its marks are the means around their 10% and 90% points. Its count includes its share of the bonds, so a formally empty shell has one too.", "Energies are from the Fermi level, and states are counted down to −12 eV, or −17 for Np 6d, In 5s and In 5p. A shell may have gaps between its marks, so its centre is a mean and needn't be a level. Weight in a distant band can pull a mark far out, and the centre too.", "In reality the 5f states of Np are much changed by spin–orbit coupling and by correlation, which are left out, so their figures are only a rough guide.", "Densities of states are of both spins, and are converged to about 5%, except beside narrow peaks and in dips. Those at the Fermi level are averaged over about 0.1 eV, so beside a steep edge they take in its tail.", "The rest of the states lies in shells that aren't named, such as most elements' outer s, or in no orbital, as between the atoms. Most metals' empty p shells aren't projected on, so their neighbours' counts and shares take in part of that weight.", "The d shell of Np is wide enough to take in part of the neighbours' states, so its weight in the filled states and at the Fermi level can be too high.", "These states are calculated without spin–orbit coupling, which would split In 5p and Pt 5d.", "The remaining notes are on the crystal's structure and ground state.", "A partly filled 5f shell has several states in r²SCAN, and a calculation can end in one that is up to 0.1 eV per atom above the lowest, with another gap and another ranking of the magnetic orders. In our tests, r²SCAN's volumes for metals with moments on uranium, plutonium or americium ran from 6% too small to 15% too large.", "The ground state's moments on neptunium are the spins alone, without the orbital moments that spin–orbit coupling brings. The real moments on neptunium, and their order, may be quite different, and in many such metals they vanish.", "DFT can miss strong correlation in the 5f bands of neptunium, so the real states at the Fermi level may be quite different.", "r²SCAN can give a metal moments that are too large, or that the real one lacks, and can choose the wrong order."], "caution": "The crystal's structure or ground state is in some doubt; see the notes after the results.", "structure": {"cell": {"a": 7.764, "c": 3.811}, "sites": [["Np", "4g", 0.1699, 0.6699, 0], ["Pt", "4h", 0.3676, 0.8676, 0.5], ["In", "2b", 0, 0, 0.5]], "relaxed_in": "r²SCAN", "starting_structure": "a calculated one from the Materials Project"}, "values": {"filled_shells": {"Np 6d": {"electrons_per_atom": 2.3, "centre_eV": -3.11, "lower_mark_eV": -5.7, "upper_mark_eV": -0.4}, "Np 5f": {"electrons_per_atom": 4.1, "centre_eV": -0.89, "lower_mark_eV": -2.3, "upper_mark_eV": -0.5}, "Pt 5d": {"electrons_per_atom": 8.8, "centre_eV": -3.67, "lower_mark_eV": -4.8, "upper_mark_eV": -2.3}, "In 5s": {"electrons_per_atom": 1.1, "centre_eV": -5.62, "lower_mark_eV": -7.2, "upper_mark_eV": -1.8}, "In 5p": {"electrons_per_atom": 1.9, "centre_eV": -2.47, "lower_mark_eV": -5.1, "upper_mark_eV": -0.4}}, "states_at_the_fermi_level_per_eV_per_atom": 0.69, "mean_states_per_eV_per_atom_in_ranges_from_the_fermi_level": {"−1.5 to 0 eV": 1.42, "−0.3 to 0 eV": 0.79, "0 to 0.3 eV": 0.59, "0 to 1.5 eV": 1.22}, "shares_at_the_fermi_level_percent": {"Np 6d": 34, "Np 5f": 29, "In 5p": 14, "Pt 5d": 10, "In 5s": 1, "the rest": 11}, "states_at_the_fermi_level_per_eV_per_atom_of_its_element": {"Np 6d": 0.59, "Np 5f": 0.5, "Pt 5d": 0.18, "In 5s": 0.045, "In 5p": 0.48}}, "ground_state": {"method": "r²SCAN", "program": "our DFT code", "energy_above_hull_meV_per_atom": 7, "magnetic_order": "antiferromagnetic"}, "notes_on_the_results": {"notes": ["Within 1.5 eV of the Fermi level the density of states, per eV and atom and averaged over about 0.1 eV, is highest (3.28) at −0.80 eV. It stays above half of that from −1.08 to −0.58 eV. Within 1.5 eV of the Fermi level it is lowest (0.35) at the lower end of that range.", "The remaining notes are on the crystal's structure and ground state.", "In its magnetic order, a distortion shifts atoms by up to 0.07 Å, which is averaged out in the structure that is given."]}, "run_times": {"this_property": ["Our DFT code, r²SCAN single point with density of states (20 atoms, 144 k-points, 612-point k-mesh for the density of states, spin-polarised): 4.8 min on 16 vCPUs (AMD EPYC)."]}}